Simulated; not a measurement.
{"material": "amorphous Al₀.₉Hf₀.₁O₁.₁₃N₀.₂₈ on GaN", "family": "amorphous insulators on GaN and silicon carbide", "design": {"channel": "GaN", "host": "Al", "guest": "Hf", "share": 0.1, "nitrogen": 0.2}, "what": "one periodic stack of amorphous Al₀.₉Hf₀.₁O₁.₁₃N₀.₂₈ and GaN(0001), with two interfaces", "formula": "Al49Ga120Hf5H18N137O67", "method": "Quenched from the melt with the learned potential PET-MAD, and partly relaxed in r²SCAN with the channel's inner planes held. The barriers use this stack's line-up, HSE06 edges for the channel, and dielectric-dependent PBE0 edges for the vibrating glass. The channel is two mirrored halves, whose backs are capped with hydrogen and face each other across a gap.", "check_against_measurements": {"summary": "Barriers for holes were compared with 18 photoemission values from three groups, mostly of simple oxides on GaN. A change of insulator within one group's values was 0.63 eV off, against 1.03 eV for predicting no change, but among the metal oxides alone it was hardly better than predicting no change. Barriers for electrons failed the same check (1.6 eV off, no better than no change), and oxynitrides, the interface's own dipole and the other properties are unchecked.", "properties": {"barrier for holes": {"bar": "missed, with an error in a change of 0.63 eV, where 0.5 was allowed and predicting no change gives 1.03", "least_change_taken_as_resolved": "0.65 eV"}}, "failed": {"barrier for electrons": "an error in a change of 1.63 eV, against a bar of 0.50 and 1.60 for predicting no change"}}, "known_limit": "Against 12 measured cases on GaN and SiC, ten of this method's conduction edges were within about 0.8 eV, as often high as low. MgO's was about 3 eV too low, and that of an oxide of Al and Ti 1.5 eV too high. So a change in the barrier for electrons between insulators was no better than predicting none.", "caveats": ["By our own rule, a cell is partly crystallised if its cations' strongest Bragg peak is over half a perfect crystal's. Glassy ones have 0.15 to 0.4 of it, and some lie between.", "The hybrid's gaps of these glasses can miss those of real films by about 2 eV either way. Silica's is 9.9 eV against a measured 8.9 (Afanas'ev and Stesmans, 2000), and MgO's barriers on GaN are 2.3 eV for holes and 0.1 for electrons, against a measured 1.2 and 2.8 (Supardan and colleagues, 2019)."], "against_photoemission": "This very pair wasn't compared. In the check's Al₂O₃ on GaN, the insulator's conduction edge over the channel's valence edge is 0.13 eV above the median of 3 series of measurements (whose values span 0.8 eV), and the barrier for holes is within 0.1 eV of the median of 2 series of measurements (whose values span 0.8 eV). Nitrogen moves the valence edge, and this design may miss by another amount.", "quench_ps": 13.8, "partly_crystallised": false, "strongest_bragg_peak_of_the_cations": 0.226, "barriers_ev": {"electrons": 1.766, "holes": 0.79}, "r2scan_gap_at_one_k_point_ev": 2.087, "largest_force_left_ev_angstrom": 0.064, "structure_from_learned_potential": {"lattice_angstrom": [[9.567, 5.524, 0.0], [-9.567, 5.524, 0.0], [0.0, 0.0, 45.644]], "sites_fractional": [["Ga", 0.0021, 0.5008, 0.6158], ["Ga", 0.1651, 0.8323, 0.6146], ["Ga", 0.993, 0.9902, 0.6135], ["Ga", 0.1567, 0.3179, 0.6183], ["Ga", 0.3348, 0.6673, 0.6129], ["Ga", 0.3318, 0.1615, 0.6146], ["Ga", 0.4923, 0.4954, 0.6126], ["Ga", 0.6687, 0.8305, 0.6136], ["Ga", 0.5015, 0.9995, 0.6133], ["Ga", 0.663, 0.3356, 0.6142], ["Ga", 0.8262, 0.6572, 0.616], ["Ga", 0.8286, 0.1684, 0.6152], ["N", 0.1674, 0.6673, 0.6005], ["N", 0.3333, 0.9952, 0.6004], ["N", 0.162, 0.1596, 0.6011], ["N", 0.3214, 0.4922, 0.6018], ["N", 0.5025, 0.8328, 0.6], ["N", 0.4951, 0.3297, 0.5996], ["N", 0.6623, 0.6623, 0.5999], ["N", 0.8304, 0.0023, 0.6008], ["N", 0.6646, 0.1684, 0.6004], ["N", 0.8341, 0.4961, 0.6005], ["N", 0.9955, 0.8246, 0.6007], ["N", 0.9992, 0.3306, 0.6019], ["Ga", 0.1662, 0.6668, 0.5578], ["Ga", 0.3332, 0.9993, 0.5576], ["Ga", 0.1663, 0.1665, 0.5582], ["Ga", 0.3308, 0.4982, 0.5582], ["Ga", 0.5007, 0.8335, 0.5573], ["Ga", 0.4996, 0.3324, 0.5574], ["Ga", 0.6667, 0.6662, 0.5575], ["Ga", 0.833, 0.0009, 0.5578], ["Ga", 0.667, 0.1675, 0.5577], ["Ga", 0.8338, 0.4997, 0.558], ["Ga", 0.9993, 0.8317, 0.5579], ["Ga", 0.0006, 0.3332, 0.5586], ["N", 0.0, 0.5, 0.5438], ["N", 0.1667, 0.8333, 0.5438], ["N", 0.0, 0.0, 0.5438], ["N", 0.1667, 0.3333, 0.5438], ["N", 0.3333, 0.6667, 0.5438], ["N", 0.3333, 0.1667, 0.5438], ["N", 0.5, 0.5, 0.5438], ["N", 0.6667, 0.8333, 0.5438], ["N", 0.5, 0.0, 0.5438], ["N", 0.6667, 0.3333, 0.5438], ["N", 0.8333, 0.6667, 0.5438], ["N", 0.8333, 0.1667, 0.5438], ["Ga", 0.0, 0.5, 0.5009], ["Ga", 0.1667, 0.8333, 0.5009], ["Ga", 0.0, 0.0, 0.5009], ["Ga", 0.1667, 0.3333, 0.5009], ["Ga", 0.3333, 0.6667, 0.5009], ["Ga", 0.3333, 0.1667, 0.5009], ["Ga", 0.5, 0.5, 0.5009], ["Ga", 0.6667, 0.8333, 0.5009], ["Ga", 0.5, 0.0, 0.5009], ["Ga", 0.6667, 0.3333, 0.5009], ["Ga", 0.8333, 0.6667, 0.5009], ["Ga", 0.8333, 0.1667, 0.5009], ["N", 0.1667, 0.6667, 0.4869], ["N", 0.3333, 1.0, 0.4869], ["N", 0.1667, 0.1667, 0.4869], ["N", 0.3333, 0.5, 0.4869], ["N", 0.5, 0.8333, 0.4869], ["N", 0.5, 0.3333, 0.4869], ["N", 0.6667, 0.6667, 0.4869], ["N", 0.8333, 1.0, 0.4869], ["N", 0.6667, 0.1667, 0.4869], ["N", 0.8333, 0.5, 0.4869], ["N", 0.0, 0.8333, 0.4869], ["N", 1.0, 0.3333, 0.4869], ["Ga", 0.1667, 0.6667, 0.444], ["Ga", 0.3333, 1.0, 0.444], ["Ga", 0.1667, 0.1667, 0.444], ["Ga", 0.3333, 0.5, 0.444], ["Ga", 0.5, 0.8333, 0.444], ["Ga", 0.5, 0.3333, 0.444], ["Ga", 0.6667, 0.6667, 0.444], ["Ga", 0.8333, 1.0, 0.444], ["Ga", 0.6667, 0.1667, 0.444], ["Ga", 0.8333, 0.5, 0.444], ["Ga", 0.0, 0.8333, 0.444], ["Ga", 1.0, 0.3333, 0.444], ["N", 0.0, 0.5, 0.43], ["N", 0.1667, 0.8333, 0.43], ["N", 0.0, 0.0, 0.43], ["N", 0.1667, 0.3333, 0.43], ["N", 0.3333, 0.6667, 0.43], ["N", 0.3333, 0.1667, 0.43], ["N", 0.5, 0.5, 0.43], ["N", 0.6667, 0.8333, 0.43], ["N", 0.5, 0.0, 0.43], ["N", 0.6667, 0.3333, 0.43], ["N", 0.8333, 0.6667, 0.43], ["N", 0.8333, 0.1667, 0.43], ["Ga", 0.0, 0.5, 0.3871], ["Ga", 0.1667, 0.8333, 0.3871], ["Ga", 0.0, 0.0, 0.3871], ["Ga", 0.1667, 0.3333, 0.3871], ["Ga", 0.3333, 0.6667, 0.3871], ["Ga", 0.3333, 0.1667, 0.3871], ["Ga", 0.5, 0.5, 0.3871], ["Ga", 0.6667, 0.8333, 0.3871], ["Ga", 0.5, 0.0, 0.3871], ["Ga", 0.6667, 0.3333, 0.3871], ["Ga", 0.8333, 0.6667, 0.3871], ["Ga", 0.8333, 0.1667, 0.3871], ["N", 0.1667, 0.6667, 0.3731], ["N", 0.3333, 1.0, 0.3731], ["N", 0.1667, 0.1667, 0.3731], ["N", 0.3333, 0.5, 0.3731], ["N", 0.5, 0.8333, 0.3731], ["N", 0.5, 0.3333, 0.3731], ["N", 0.6667, 0.6667, 0.3731], ["N", 0.8333, 1.0, 0.3731], ["N", 0.6667, 0.1667, 0.3731], ["N", 0.8333, 0.5, 0.3731], ["N", 0.0, 0.8333, 0.3731], ["N", 1.0, 0.3333, 0.3731], ["H", 0.3333, 1.0, 0.3507], ["H", 0.1667, 0.1667, 0.3507], ["H", 0.3333, 0.5, 0.3507], ["H", 0.5, 0.8333, 0.3507], ["H", 0.6667, 0.6667, 0.3507], ["H", 0.6667, 0.1667, 0.3507], ["H", 0.8333, 0.5, 0.3507], ["H", 0.0, 0.8333, 0.3507], ["H", 1.0, 0.3333, 0.3507], ["Ga", 0.004, 0.5015, 0.0002], ["Ga", 0.1706, 0.8388, 0.9985], ["Ga", 0.0032, 0.0023, 0.001], ["Ga", 0.1707, 0.3339, 0.0016], ["Ga", 0.3384, 0.6698, 0.0007], ["Ga", 0.3366, 0.1714, 0.9977], ["Ga", 0.505, 0.5034, 0.9997], ["Ga", 0.6724, 0.8361, 0.9992], ["Ga", 0.5024, 0.0002, 0.0005], ["Ga", 0.671, 0.3337, 0.9973], ["Ga", 0.8402, 0.6704, 0.0001], ["Ga", 0.8381, 0.1669, 0.0033], ["N", 0.1714, 0.6723, 0.0128], ["N", 0.3356, 0.0039, 0.0133], ["N", 0.1707, 0.1672, 0.0144], ["N", 0.3372, 0.5026, 0.0143], ["N", 0.5042, 0.8349, 0.0146], ["N", 0.5046, 0.335, 0.0128], ["N", 0.6716, 0.6684, 0.0142], ["N", 0.8374, 0.9991, 0.0153], ["N", 0.6689, 0.1692, 0.0143], ["N", 0.8345, 0.4999, 0.0136], ["N", 0.006, 0.8367, 0.014], ["N", 0.0055, 0.3364, 0.0146], ["Ga", 0.1675, 0.668, 0.0564], ["Ga", 0.3334, 0.0007, 0.0563], ["Ga", 0.1677, 0.1665, 0.057], ["Ga", 0.3344, 0.5006, 0.057], ["Ga", 0.501, 0.8337, 0.057], ["Ga", 0.5009, 0.3333, 0.056], ["Ga", 0.6672, 0.667, 0.0567], ["Ga", 0.8334, 0.9989, 0.0575], ["Ga", 0.6663, 0.1675, 0.0569], ["Ga", 0.8325, 0.4993, 0.0564], ["Ga", 0.001, 0.8336, 0.0569], ["Ga", 0.0011, 0.3342, 0.0573], ["N", 0.0, 0.5, 0.0709], ["N", 0.1667, 0.8333, 0.0709], ["N", 0.0, 0.0, 0.0709], ["N", 0.1667, 0.3333, 0.0709], ["N", 0.3333, 0.6667, 0.0709], ["N", 0.3333, 0.1667, 0.0709], ["N", 0.5, 0.5, 0.0709], ["N", 0.6667, 0.8333, 0.0709], ["N", 0.5, 0.0, 0.0709], ["N", 0.6667, 0.3333, 0.0709], ["N", 0.8333, 0.6667, 0.0709], ["N", 0.8333, 0.1667, 0.0709], ["Ga", 0.0, 0.5, 0.1138], ["Ga", 0.1667, 0.8333, 0.1138], ["Ga", 0.0, 0.0, 0.1138], ["Ga", 0.1667, 0.3333, 0.1138], ["Ga", 0.3333, 0.6667, 0.1138], ["Ga", 0.3333, 0.1667, 0.1138], ["Ga", 0.5, 0.5, 0.1138], ["Ga", 0.6667, 0.8333, 0.1138], ["Ga", 0.5, 0.0, 0.1138], ["Ga", 0.6667, 0.3333, 0.1138], ["Ga", 0.8333, 0.6667, 0.1138], ["Ga", 0.8333, 0.1667, 0.1138], ["N", 0.1667, 0.6667, 0.1278], ["N", 0.3333, 1.0, 0.1278], ["N", 0.1667, 0.1667, 0.1278], ["N", 0.3333, 0.5, 0.1278], ["N", 0.5, 0.8333, 0.1278], ["N", 0.5, 0.3333, 0.1278], ["N", 0.6667, 0.6667, 0.1278], ["N", 0.8333, 1.0, 0.1278], ["N", 0.6667, 0.1667, 0.1278], ["N", 0.8333, 0.5, 0.1278], ["N", 0.0, 0.8333, 0.1278], ["N", 1.0, 0.3333, 0.1278], ["Ga", 0.1667, 0.6667, 0.1707], ["Ga", 0.3333, 1.0, 0.1707], ["Ga", 0.1667, 0.1667, 0.1707], ["Ga", 0.3333, 0.5, 0.1707], ["Ga", 0.5, 0.8333, 0.1707], ["Ga", 0.5, 0.3333, 0.1707], ["Ga", 0.6667, 0.6667, 0.1707], ["Ga", 0.8333, 1.0, 0.1707], ["Ga", 0.6667, 0.1667, 0.1707], ["Ga", 0.8333, 0.5, 0.1707], ["Ga", 0.0, 0.8333, 0.1707], ["Ga", 1.0, 0.3333, 0.1707], ["N", 0.0, 0.5, 0.1847], ["N", 0.1667, 0.8333, 0.1847], ["N", 0.0, 0.0, 0.1847], ["N", 0.1667, 0.3333, 0.1847], ["N", 0.3333, 0.6667, 0.1847], ["N", 0.3333, 0.1667, 0.1847], ["N", 0.5, 0.5, 0.1847], ["N", 0.6667, 0.8333, 0.1847], ["N", 0.5, 0.0, 0.1847], ["N", 0.6667, 0.3333, 0.1847], ["N", 0.8333, 0.6667, 0.1847], ["N", 0.8333, 0.1667, 0.1847], ["Ga", 0.0, 0.5, 0.2276], ["Ga", 0.1667, 0.8333, 0.2276], ["Ga", 0.0, 0.0, 0.2276], ["Ga", 0.1667, 0.3333, 0.2276], ["Ga", 0.3333, 0.6667, 0.2276], ["Ga", 0.3333, 0.1667, 0.2276], ["Ga", 0.5, 0.5, 0.2276], ["Ga", 0.6667, 0.8333, 0.2276], ["Ga", 0.5, 0.0, 0.2276], ["Ga", 0.6667, 0.3333, 0.2276], ["Ga", 0.8333, 0.6667, 0.2276], ["Ga", 0.8333, 0.1667, 0.2276], ["N", 0.1667, 0.6667, 0.2416], ["N", 0.3333, 1.0, 0.2416], ["N", 0.1667, 0.1667, 0.2416], ["N", 0.3333, 0.5, 0.2416], ["N", 0.5, 0.8333, 0.2416], ["N", 0.5, 0.3333, 0.2416], ["N", 0.6667, 0.6667, 0.2416], ["N", 0.8333, 1.0, 0.2416], ["N", 0.6667, 0.1667, 0.2416], ["N", 0.8333, 0.5, 0.2416], ["N", 0.0, 0.8333, 0.2416], ["N", 1.0, 0.3333, 0.2416], ["H", 0.3333, 1.0, 0.264], ["H", 0.1667, 0.1667, 0.264], ["H", 0.3333, 0.5, 0.264], ["H", 0.5, 0.8333, 0.264], ["H", 0.6667, 0.6667, 0.264], ["H", 0.6667, 0.1667, 0.264], ["H", 0.8333, 0.5, 0.264], ["H", 0.0, 0.8333, 0.264], ["H", 1.0, 0.3333, 0.264], ["Hf", 0.9329, 0.6129, 0.6848], ["O", 0.3205, 0.9249, 0.8091], ["O", 0.9932, 0.6896, 0.908], ["O", 0.3095, 0.502, 0.6985], ["O", 0.8781, 0.4234, 0.8413], ["O", 0.4155, 0.3059, 0.895], ["Al", 0.2692, 0.8414, 0.8454], ["Al", 0.7008, 0.5891, 0.8792], ["O", 0.0587, 0.6981, 0.765], ["Al", 0.4672, 0.9509, 0.7273], ["O", 0.4304, 0.8781, 0.8594], ["O", 0.0101, 0.02, 0.9592], ["O", 0.5461, 0.0115, 0.6545], ["O", 0.4587, 0.34, 0.697], ["Hf", 0.8676, 0.5136, 0.9347], ["Al", 0.729, 0.5892, 0.8262], ["O", 0.4398, 0.5624, 0.7501], ["O", 0.0534, 0.9953, 0.7544], ["O", 0.2047, 0.2607, 0.8586], ["O", 0.4064, 0.1553, 0.8498], ["Al", 0.3993, 0.3749, 0.7576], ["O", 0.2975, 0.459, 0.91], ["Al", 0.6857, 0.8535, 0.892], ["Al", 0.6811, 0.3698, 0.7801], ["Hf", 0.5083, 0.347, 0.935], ["O", 0.5347, 0.0238, 0.7626], ["Al", 0.3507, 0.014, 0.9438], ["O", 0.2399, 0.1341, 0.804], ["N", 0.5772, 0.2251, 0.8063], ["O", 0.8257, 0.213, 0.6567], ["O", 0.1759, 0.5184, 0.7533], ["N", 0.7887, 0.6287, 0.6561], ["O", 0.7043, 0.932, 0.8566], ["O", 0.3643, 0.5487, 0.8526], ["O", 0.6427, 0.3286, 0.655], ["O", 0.8344, 0.876, 0.9137], ["Al", 0.4165, 0.8612, 0.7868], ["O", 0.8235, 0.7311, 0.7532], ["N", 0.4983, 0.9914, 0.9584], ["Al", 0.1859, 0.2691, 0.8177], ["Al", 0.6831, 0.6743, 0.9455], ["N", 0.8527, 0.6883, 0.9582], ["Al", 0.0687, 0.0133, 0.7932], ["N", 0.6725, 0.8347, 0.9575], ["O", 0.8086, 0.1595, 0.8134], ["O", 0.3112, 0.3897, 0.7905], ["Al", 0.5927, 0.2726, 0.8461], ["O", 0.5827, 0.9231, 0.8054], ["Al", 0.3424, 0.4138, 0.8779], ["O", 0.3999, 0.0356, 0.9055], ["O", 0.9988, 0.5076, 0.9606], ["Al", 0.5273, 0.8506, 0.6683], ["O", 0.361, 0.7179, 0.6538], ["Al", 0.9953, 0.3411, 0.671], ["N", 0.6399, 0.6369, 0.7018], ["Al", 0.5156, 0.2574, 0.7239], ["O", 0.1763, 0.8263, 0.6568], ["Al", 0.1701, 0.6757, 0.7437], ["N", 0.3346, 0.1735, 0.9548], ["Al", 0.6536, 0.1853, 0.6709], ["O", 0.0089, 0.1169, 0.8097], ["Hf", 0.0013, 0.8431, 0.932], ["O", 0.1546, 0.0601, 0.6983], ["Al", 0.7085, 0.5712, 0.732], ["Hf", 0.5364, 0.7565, 0.8347], ["O", 0.6879, 0.5399, 0.9157], ["O", 0.201, 0.3365, 0.9613], ["O", 0.0115, 0.1698, 0.9175], ["O", 0.2114, 0.2905, 0.7356], ["Al", 0.7909, 0.788, 0.676], ["O", 0.5055, 0.8189, 0.7064], ["Al", 0.0214, 0.0762, 0.6789], ["Al", 0.1561, 0.1745, 0.9402], ["O", 0.1744, 0.9193, 0.8605], ["O", 0.9455, 0.7864, 0.7003], ["O", 0.792, 0.5426, 0.7958], ["Al", 0.1968, 0.1247, 0.7339], ["Al", 0.0551, 0.1408, 0.8817], ["O", 0.1143, 0.3958, 0.8211], ["Al", 0.3338, 0.5012, 0.9457], ["N", 0.0375, 0.5182, 0.6571], ["O", 0.7787, 0.2946, 0.7652], ["Al", 0.4817, 0.6409, 0.7144], ["N", 0.8659, 0.6695, 0.8567], ["Al", 0.8475, 0.0363, 0.9368], ["O", 0.1788, 0.8769, 0.956], ["Al", 0.5381, 0.9998, 0.8879], ["Al", 0.325, 0.3646, 0.6776], ["Al", 0.3193, 0.5513, 0.7776], ["O", 0.3439, 0.7989, 0.7506], ["O", 0.3132, 0.1327, 0.6534], ["O", 0.646, 0.1824, 0.8696], ["Al", 0.9587, 0.566, 0.8667], ["O", 0.5268, 0.8392, 0.9072], ["Al", 0.9213, 0.8763, 0.7292], ["Al", 0.9357, 0.3162, 0.8291], ["N", 0.7256, 0.0903, 0.9119], ["Al", 0.3072, 0.0995, 0.8825], ["O", 0.9631, 0.9902, 0.8584], ["O", 0.8217, 0.1459, 0.9637], ["O", 0.9308, 0.21, 0.8625], ["Al", 0.9965, 0.8537, 0.8491], ["N", 0.5082, 0.5126, 0.9571], ["O", 0.3602, 0.6671, 0.9591], ["O", 0.1376, 0.6651, 0.7055], ["Al", 0.5092, 0.8312, 0.9456], ["O", 0.1429, 0.652, 0.8511], ["N", 0.1236, 0.2721, 0.6635], ["Al", 0.2312, 0.5665, 0.8347], ["O", 0.9785, 0.3399, 0.7107], ["N", 0.631, 0.1829, 0.7105], ["O", 0.6142, 0.6832, 0.8777], ["Al", 0.8035, 0.3212, 0.7266], ["Al", 0.2013, 0.6807, 0.6697], ["O", 0.9481, 0.9457, 0.6524], ["O", 0.3537, 0.9776, 0.7048], ["O", 0.6625, 0.8249, 0.6549], ["Al", 0.6591, 0.1148, 0.791], ["Al", 0.8129, 0.2397, 0.8865], ["O", 0.6229, 0.4479, 0.8516], ["Al", 0.2544, 0.9942, 0.678], ["O", 0.4653, 0.4667, 0.6523], ["N", 0.3499, 0.6807, 0.8057], ["N", 0.8018, 0.4833, 0.7137], ["Al", 0.1586, 0.4093, 0.7238], ["O", 0.3616, 0.1836, 0.7476], ["O", 0.8881, 0.4238, 0.8967], ["N", 0.6738, 0.3186, 0.9527], ["O", 0.8767, 0.9706, 0.7039], ["Al", 0.6759, 0.1466, 0.9463], ["Al", 0.8585, 0.0543, 0.837], ["O", 0.1578, 0.0694, 0.9055], ["O", 0.6472, 0.683, 0.817], ["Al", 0.9249, 0.7033, 0.7805], ["Al", 0.3823, 0.1082, 0.812], ["O", 0.9866, 0.8431, 0.8082], ["Al", 0.6139, 0.4805, 0.6737], ["N", 0.5839, 0.4102, 0.7526]]}, "structure_after_r2scan": {"lattice_angstrom": [[9.567, 5.524, 0.0], [-9.567, 5.524, 0.0], [0.0, 0.0, 45.644]], "sites_fractional": [["Ga", 0.0018, 0.5012, 0.6159], ["Ga", 0.165, 0.8328, 0.6147], ["Ga", 0.9927, 0.9905, 0.6137], ["Ga", 0.1561, 0.3177, 0.6184], ["Ga", 0.3343, 0.6678, 0.6131], ["Ga", 0.3314, 0.1613, 0.6147], ["Ga", 0.4918, 0.4958, 0.6127], ["Ga", 0.6683, 0.8308, 0.6139], ["Ga", 0.5016, 1.0, 0.6135], ["Ga", 0.6626, 0.3359, 0.6144], ["Ga", 0.8256, 0.6574, 0.6162], ["Ga", 0.8282, 0.169, 0.6154], ["N", 0.1675, 0.668, 0.6005], ["N", 0.3334, 0.9952, 0.6004], ["N", 0.1617, 0.1598, 0.6011], ["N", 0.321, 0.4928, 0.6019], ["N", 0.5022, 0.8331, 0.6002], ["N", 0.4948, 0.3301, 0.5998], ["N", 0.6617, 0.6627, 0.6], ["N", 0.83, 0.0026, 0.6009], ["N", 0.6644, 0.1687, 0.6005], ["N", 0.8335, 0.4963, 0.6006], ["N", 0.9955, 0.8251, 0.6007], ["N", 0.9989, 0.3307, 0.6019], ["Ga", 0.1663, 0.6669, 0.5579], ["Ga", 0.3332, 0.9993, 0.5578], ["Ga", 0.1662, 0.1666, 0.5583], ["Ga", 0.3306, 0.4982, 0.5583], ["Ga", 0.5007, 0.8336, 0.5575], ["Ga", 0.4995, 0.3325, 0.5575], ["Ga", 0.6667, 0.6663, 0.5577], ["Ga", 0.8329, 0.001, 0.558], ["Ga", 0.6669, 0.1676, 0.5578], ["Ga", 0.8337, 0.4998, 0.5582], ["Ga", 0.9993, 0.8316, 0.5581], ["Ga", 0.0006, 0.3333, 0.5587], ["N", 0.0, 0.5, 0.5438], ["N", 0.1667, 0.8333, 0.5438], ["N", 0.0, 0.0, 0.5438], ["N", 0.1667, 0.3333, 0.5438], ["N", 0.3333, 0.6667, 0.5438], ["N", 0.3333, 0.1667, 0.5438], ["N", 0.5, 0.5, 0.5438], ["N", 0.6667, 0.8333, 0.5438], ["N", 0.5, 0.0, 0.5438], ["N", 0.6667, 0.3333, 0.5438], ["N", 0.8333, 0.6667, 0.5438], ["N", 0.8333, 0.1667, 0.5438], ["Ga", 0.0, 0.5, 0.5009], ["Ga", 0.1667, 0.8333, 0.5009], ["Ga", 0.0, 0.0, 0.5009], ["Ga", 0.1667, 0.3333, 0.5009], ["Ga", 0.3333, 0.6667, 0.5009], ["Ga", 0.3333, 0.1667, 0.5009], ["Ga", 0.5, 0.5, 0.5009], ["Ga", 0.6667, 0.8333, 0.5009], ["Ga", 0.5, 0.0, 0.5009], ["Ga", 0.6667, 0.3333, 0.5009], ["Ga", 0.8333, 0.6667, 0.5009], ["Ga", 0.8333, 0.1667, 0.5009], ["N", 0.1667, 0.6667, 0.4869], ["N", 0.3333, 1.0, 0.4869], ["N", 0.1667, 0.1667, 0.4869], ["N", 0.3333, 0.5, 0.4869], ["N", 0.5, 0.8333, 0.4869], ["N", 0.5, 0.3333, 0.4869], ["N", 0.6667, 0.6667, 0.4869], ["N", 0.8333, 1.0, 0.4869], ["N", 0.6667, 0.1667, 0.4869], ["N", 0.8333, 0.5, 0.4869], ["N", 0.0, 0.8333, 0.4869], ["N", 1.0, 0.3333, 0.4869], ["Ga", 0.1667, 0.6667, 0.444], ["Ga", 0.3333, 1.0, 0.444], ["Ga", 0.1667, 0.1667, 0.444], ["Ga", 0.3333, 0.5, 0.444], ["Ga", 0.5, 0.8333, 0.444], ["Ga", 0.5, 0.3333, 0.444], ["Ga", 0.6667, 0.6667, 0.444], ["Ga", 0.8333, 1.0, 0.444], ["Ga", 0.6667, 0.1667, 0.444], ["Ga", 0.8333, 0.5, 0.444], ["Ga", 0.0, 0.8333, 0.444], ["Ga", 1.0, 0.3333, 0.444], ["N", 0.0, 0.5, 0.43], ["N", 0.1667, 0.8333, 0.43], ["N", 0.0, 0.0, 0.43], ["N", 0.1667, 0.3333, 0.43], ["N", 0.3333, 0.6667, 0.43], ["N", 0.3333, 0.1667, 0.43], ["N", 0.5, 0.5, 0.43], ["N", 0.6667, 0.8333, 0.43], ["N", 0.5, 0.0, 0.43], ["N", 0.6667, 0.3333, 0.43], ["N", 0.8333, 0.6667, 0.43], ["N", 0.8333, 0.1667, 0.43], ["Ga", 0.0, 0.5, 0.3871], ["Ga", 0.1667, 0.8333, 0.3871], ["Ga", 0.0, 0.0, 0.3871], ["Ga", 0.1667, 0.3333, 0.3871], ["Ga", 0.3333, 0.6667, 0.3871], ["Ga", 0.3333, 0.1667, 0.3871], ["Ga", 0.5, 0.5, 0.3871], ["Ga", 0.6667, 0.8333, 0.3871], ["Ga", 0.5, 0.0, 0.3871], ["Ga", 0.6667, 0.3333, 0.3871], ["Ga", 0.8333, 0.6667, 0.3871], ["Ga", 0.8333, 0.1667, 0.3871], ["N", 0.1667, 0.6667, 0.3731], ["N", 0.3333, 1.0, 0.3731], ["N", 0.1667, 0.1667, 0.3731], ["N", 0.3333, 0.5, 0.3731], ["N", 0.5, 0.8333, 0.3731], ["N", 0.5, 0.3333, 0.3731], ["N", 0.6667, 0.6667, 0.3731], ["N", 0.8333, 1.0, 0.3731], ["N", 0.6667, 0.1667, 0.3731], ["N", 0.8333, 0.5, 0.3731], ["N", 0.0, 0.8333, 0.3731], ["N", 1.0, 0.3333, 0.3731], ["H", 0.3333, 1.0, 0.3507], ["H", 0.1667, 0.1667, 0.3507], ["H", 0.3333, 0.5, 0.3507], ["H", 0.5, 0.8333, 0.3507], ["H", 0.6667, 0.6667, 0.3507], ["H", 0.6667, 0.1667, 0.3507], ["H", 0.8333, 0.5, 0.3507], ["H", 0.0, 0.8333, 0.3507], ["H", 1.0, 0.3333, 0.3507], ["Ga", 0.0026, 0.5023, 0.0001], ["Ga", 0.1695, 0.8404, 0.9983], ["Ga", 0.0024, 0.0046, 0.0008], ["Ga", 0.1696, 0.3348, 0.0018], ["Ga", 0.3371, 0.6707, 0.0007], ["Ga", 0.3353, 0.1723, 0.9977], ["Ga", 0.503, 0.5027, 0.0002], ["Ga", 0.67, 0.835, 0.9988], ["Ga", 0.5014, 0.0011, 0.0004], ["Ga", 0.6703, 0.3347, 0.9972], ["Ga", 0.8394, 0.6721, 1.0], ["Ga", 0.8366, 0.1668, 0.0032], ["N", 0.1702, 0.6734, 0.0128], ["N", 0.3348, 0.0047, 0.0133], ["N", 0.1699, 0.1685, 0.0145], ["N", 0.336, 0.5038, 0.0145], ["N", 0.503, 0.8356, 0.0145], ["N", 0.5038, 0.335, 0.013], ["N", 0.6703, 0.6684, 0.0143], ["N", 0.8356, 0.999, 0.0151], ["N", 0.6683, 0.17, 0.0142], ["N", 0.834, 0.5013, 0.0135], ["N", 0.0054, 0.8388, 0.0138], ["N", 0.0039, 0.3368, 0.0145], ["Ga", 0.1674, 0.6682, 0.0563], ["Ga", 0.3332, 0.0008, 0.0562], ["Ga", 0.1676, 0.1665, 0.057], ["Ga", 0.3343, 0.5008, 0.0571], ["Ga", 0.5009, 0.8339, 0.0569], ["Ga", 0.5008, 0.3332, 0.056], ["Ga", 0.6672, 0.6671, 0.0566], ["Ga", 0.8332, 0.9987, 0.0573], ["Ga", 0.6661, 0.1676, 0.0568], ["Ga", 0.8323, 0.4995, 0.0563], ["Ga", 0.0009, 0.8339, 0.0567], ["Ga", 0.0009, 0.3343, 0.0572], ["N", 0.0, 0.5, 0.0709], ["N", 0.1667, 0.8333, 0.0709], ["N", 0.0, 0.0, 0.0709], ["N", 0.1667, 0.3333, 0.0709], ["N", 0.3333, 0.6667, 0.0709], ["N", 0.3333, 0.1667, 0.0709], ["N", 0.5, 0.5, 0.0709], ["N", 0.6667, 0.8333, 0.0709], ["N", 0.5, 0.0, 0.0709], ["N", 0.6667, 0.3333, 0.0709], ["N", 0.8333, 0.6667, 0.0709], ["N", 0.8333, 0.1667, 0.0709], ["Ga", 0.0, 0.5, 0.1138], ["Ga", 0.1667, 0.8333, 0.1138], ["Ga", 0.0, 0.0, 0.1138], ["Ga", 0.1667, 0.3333, 0.1138], ["Ga", 0.3333, 0.6667, 0.1138], ["Ga", 0.3333, 0.1667, 0.1138], ["Ga", 0.5, 0.5, 0.1138], ["Ga", 0.6667, 0.8333, 0.1138], ["Ga", 0.5, 0.0, 0.1138], ["Ga", 0.6667, 0.3333, 0.1138], ["Ga", 0.8333, 0.6667, 0.1138], ["Ga", 0.8333, 0.1667, 0.1138], ["N", 0.1667, 0.6667, 0.1278], ["N", 0.3333, 1.0, 0.1278], ["N", 0.1667, 0.1667, 0.1278], ["N", 0.3333, 0.5, 0.1278], ["N", 0.5, 0.8333, 0.1278], ["N", 0.5, 0.3333, 0.1278], ["N", 0.6667, 0.6667, 0.1278], ["N", 0.8333, 1.0, 0.1278], ["N", 0.6667, 0.1667, 0.1278], ["N", 0.8333, 0.5, 0.1278], ["N", 0.0, 0.8333, 0.1278], ["N", 1.0, 0.3333, 0.1278], ["Ga", 0.1667, 0.6667, 0.1707], ["Ga", 0.3333, 1.0, 0.1707], ["Ga", 0.1667, 0.1667, 0.1707], ["Ga", 0.3333, 0.5, 0.1707], ["Ga", 0.5, 0.8333, 0.1707], ["Ga", 0.5, 0.3333, 0.1707], ["Ga", 0.6667, 0.6667, 0.1707], ["Ga", 0.8333, 1.0, 0.1707], ["Ga", 0.6667, 0.1667, 0.1707], ["Ga", 0.8333, 0.5, 0.1707], ["Ga", 0.0, 0.8333, 0.1707], ["Ga", 1.0, 0.3333, 0.1707], ["N", 0.0, 0.5, 0.1847], ["N", 0.1667, 0.8333, 0.1847], ["N", 0.0, 0.0, 0.1847], ["N", 0.1667, 0.3333, 0.1847], ["N", 0.3333, 0.6667, 0.1847], ["N", 0.3333, 0.1667, 0.1847], ["N", 0.5, 0.5, 0.1847], ["N", 0.6667, 0.8333, 0.1847], ["N", 0.5, 0.0, 0.1847], ["N", 0.6667, 0.3333, 0.1847], ["N", 0.8333, 0.6667, 0.1847], ["N", 0.8333, 0.1667, 0.1847], ["Ga", 0.0, 0.5, 0.2276], ["Ga", 0.1667, 0.8333, 0.2276], ["Ga", 0.0, 0.0, 0.2276], ["Ga", 0.1667, 0.3333, 0.2276], ["Ga", 0.3333, 0.6667, 0.2276], ["Ga", 0.3333, 0.1667, 0.2276], ["Ga", 0.5, 0.5, 0.2276], ["Ga", 0.6667, 0.8333, 0.2276], ["Ga", 0.5, 0.0, 0.2276], ["Ga", 0.6667, 0.3333, 0.2276], ["Ga", 0.8333, 0.6667, 0.2276], ["Ga", 0.8333, 0.1667, 0.2276], ["N", 0.1667, 0.6667, 0.2416], ["N", 0.3333, 1.0, 0.2416], ["N", 0.1667, 0.1667, 0.2416], ["N", 0.3333, 0.5, 0.2416], ["N", 0.5, 0.8333, 0.2416], ["N", 0.5, 0.3333, 0.2416], ["N", 0.6667, 0.6667, 0.2416], ["N", 0.8333, 1.0, 0.2416], ["N", 0.6667, 0.1667, 0.2416], ["N", 0.8333, 0.5, 0.2416], ["N", 0.0, 0.8333, 0.2416], ["N", 1.0, 0.3333, 0.2416], ["H", 0.3333, 1.0, 0.264], ["H", 0.1667, 0.1667, 0.264], ["H", 0.3333, 0.5, 0.264], ["H", 0.5, 0.8333, 0.264], ["H", 0.6667, 0.6667, 0.264], ["H", 0.6667, 0.1667, 0.264], ["H", 0.8333, 0.5, 0.264], ["H", 0.0, 0.8333, 0.264], ["H", 1.0, 0.3333, 0.264], ["Hf", 0.9319, 0.6147, 0.6851], ["O", 0.318, 0.9279, 0.809], ["O", 0.9911, 0.6972, 0.9086], ["O", 0.3086, 0.5041, 0.6989], ["O", 0.8781, 0.427, 0.8412], ["O", 0.4128, 0.3048, 0.8948], ["Al", 0.2673, 0.8455, 0.8453], ["Al", 0.6992, 0.5927, 0.8795], ["O", 0.0559, 0.6996, 0.765], ["Al", 0.4649, 0.9515, 0.7277], ["O", 0.4286, 0.8834, 0.8593], ["O", 0.0101, 0.0284, 0.9592], ["O", 0.5464, 0.0123, 0.6545], ["O", 0.4568, 0.341, 0.6968], ["Hf", 0.8673, 0.5192, 0.9345], ["Al", 0.727, 0.5943, 0.8264], ["O", 0.4389, 0.5651, 0.7504], ["O", 0.0511, 0.9983, 0.7544], ["O", 0.2038, 0.2646, 0.8583], ["O", 0.4013, 0.1578, 0.8495], ["Al", 0.3994, 0.3774, 0.7579], ["O", 0.2998, 0.4586, 0.9104], ["Al", 0.6857, 0.8604, 0.8926], ["Al", 0.6795, 0.3733, 0.7804], ["Hf", 0.5064, 0.3473, 0.9346], ["O", 0.5335, 0.0262, 0.7626], ["Al", 0.3481, 0.0155, 0.9437], ["O", 0.2361, 0.1363, 0.8038], ["N", 0.5738, 0.2281, 0.8063], ["O", 0.8251, 0.2146, 0.6566], ["O", 0.1749, 0.5209, 0.7537], ["N", 0.7862, 0.6293, 0.6563], ["O", 0.7023, 0.9377, 0.8571], ["O", 0.3626, 0.5533, 0.8533], ["O", 0.6415, 0.3289, 0.6551], ["O", 0.8413, 0.897, 0.9133], ["Al", 0.4149, 0.8642, 0.7869], ["O", 0.8221, 0.7337, 0.7532], ["N", 0.4968, 0.9933, 0.9583], ["Al", 0.1843, 0.2722, 0.8174], ["Al", 0.6752, 0.6685, 0.9465], ["N", 0.8497, 0.6917, 0.9582], ["Al", 0.0646, 0.0166, 0.7931], ["N", 0.6628, 0.8262, 0.9573], ["O", 0.8054, 0.1627, 0.8135], ["O", 0.3118, 0.3934, 0.7908], ["Al", 0.5864, 0.276, 0.846], ["O", 0.5802, 0.9265, 0.8057], ["Al", 0.3418, 0.416, 0.8777], ["O", 0.398, 0.0392, 0.9055], ["O", 0.9955, 0.5091, 0.9606], ["Al", 0.5261, 0.8516, 0.6687], ["O", 0.3598, 0.7189, 0.654], ["Al", 0.994, 0.3418, 0.6712], ["N", 0.6392, 0.6386, 0.7019], ["Al", 0.5142, 0.2589, 0.7239], ["O", 0.1748, 0.8266, 0.6569], ["Al", 0.1683, 0.6771, 0.744], ["N", 0.3335, 0.1759, 0.955], ["Al", 0.6526, 0.186, 0.6712], ["O", 0.0066, 0.1218, 0.8094], ["Hf", 0.9978, 0.8502, 0.9317], ["O", 0.1536, 0.0616, 0.6986], ["Al", 0.708, 0.5734, 0.7321], ["Hf", 0.5342, 0.7626, 0.8351], ["O", 0.6842, 0.5403, 0.916], ["O", 0.1993, 0.3386, 0.9617], ["O", 0.019, 0.1841, 0.917], ["O", 0.2095, 0.2926, 0.7358], ["Al", 0.7895, 0.7891, 0.6763], ["O", 0.5056, 0.8211, 0.7068], ["Al", 0.0208, 0.0766, 0.679], ["Al", 0.1581, 0.1799, 0.94], ["O", 0.1716, 0.9222, 0.8605], ["O", 0.945, 0.7881, 0.7006], ["O", 0.7897, 0.5466, 0.7961], ["Al", 0.1956, 0.1275, 0.7341], ["Al", 0.0541, 0.1457, 0.8812], ["O", 0.1137, 0.3995, 0.821], ["Al", 0.332, 0.5017, 0.9461], ["N", 0.0371, 0.5187, 0.6572], ["O", 0.7764, 0.2973, 0.7654], ["Al", 0.4815, 0.6427, 0.7148], ["N", 0.8639, 0.6732, 0.8569], ["Al", 0.8562, 0.0542, 0.935], ["O", 0.1756, 0.8813, 0.9562], ["Al", 0.5371, 0.005, 0.8876], ["Al", 0.3237, 0.3675, 0.678], ["Al", 0.3189, 0.5542, 0.778], ["O", 0.3418, 0.8009, 0.7509], ["O", 0.3102, 0.13, 0.6533], ["O", 0.6421, 0.1893, 0.8699], ["Al", 0.9575, 0.5699, 0.8661], ["O", 0.5266, 0.8479, 0.9072], ["Al", 0.9197, 0.8781, 0.7293], ["Al", 0.9345, 0.3202, 0.8284], ["N", 0.7275, 0.0995, 0.9115], ["Al", 0.3042, 0.1017, 0.8823], ["O", 0.9617, 0.9948, 0.8579], ["O", 0.819, 0.1468, 0.9636], ["O", 0.9292, 0.2145, 0.8624], ["Al", 0.9943, 0.8573, 0.8489], ["N", 0.5035, 0.5083, 0.9578], ["O", 0.3564, 0.6669, 0.9591], ["O", 0.1371, 0.6656, 0.7058], ["Al", 0.5057, 0.8316, 0.9454], ["O", 0.1424, 0.6563, 0.8513], ["N", 0.1228, 0.2727, 0.6634], ["Al", 0.2296, 0.5696, 0.8349], ["O", 0.9781, 0.3416, 0.7108], ["N", 0.63, 0.1855, 0.7108], ["O", 0.6152, 0.689, 0.8795], ["Al", 0.8017, 0.3226, 0.7269], ["Al", 0.1999, 0.6816, 0.67], ["O", 0.948, 0.9466, 0.6525], ["O", 0.3522, 0.9772, 0.7048], ["O", 0.6609, 0.8256, 0.6551], ["Al", 0.6561, 0.1183, 0.7913], ["Al", 0.8113, 0.2478, 0.8856], ["O", 0.6192, 0.4524, 0.8517], ["Al", 0.2522, 0.994, 0.6783], ["O", 0.4626, 0.4672, 0.6523], ["N", 0.3477, 0.684, 0.8059], ["N", 0.8038, 0.4872, 0.7143], ["Al", 0.1577, 0.4118, 0.7243], ["O", 0.3605, 0.1862, 0.7477], ["O", 0.8872, 0.4311, 0.8963], ["N", 0.672, 0.3212, 0.9529], ["O", 0.8746, 0.9713, 0.7038], ["Al", 0.6746, 0.15, 0.9459], ["Al", 0.8559, 0.0584, 0.837], ["O", 0.1557, 0.0719, 0.9055], ["O", 0.6468, 0.69, 0.8178], ["Al", 0.9228, 0.7063, 0.7805], ["Al", 0.379, 0.111, 0.8116], ["O", 0.9834, 0.8464, 0.808], ["Al", 0.6112, 0.4821, 0.6738], ["N", 0.5833, 0.4128, 0.7525]]}, "definitions": "The barrier for holes is the channel's valence edge less the insulator's, and that for electrons is the insulator's conduction edge less the channel's. By our own rule, the glass's valence edge passes over one filled level for every 20 anions, which in oxides usually puts it 0.2 to 0.7 eV under the highest, and with nitrogen can put it further. Its conduction edge passes over up to as many empty levels that are spread over fewer than ten atoms.", "run_times": ["r²SCAN and HSE06 on the channel's crystal (4 atoms): 11 s on 16 vCPUs (Intel Xeon).", "melt, quench and vibrations of the glass with PET-MAD, 6 runs (123 atoms): 1,410 to 1,506 s each on 4 vCPUs (Intel Xeon).", "r²SCAN relaxation of the glass in the DFT code, 6 runs (123 atoms): 145 to 904 s each on 16 vCPUs (AMD EPYC, Intel Xeon).", "levels of the glass in the DFT code, once with HSE06 and twice with dielectric-dependent PBE0, 6 runs (123 atoms): 229 to 490 s each on 16 vCPUs (AMD EPYC, Intel Xeon).", "melt and quench of the insulator on the channel with PET-MAD, 10 runs (306 atoms): 625 to 2,075 s each on 16 vCPUs (AMD EPYC, Intel Xeon).", "r²SCAN relaxation of the stack in the DFT code, 10 runs (396 atoms): 451 to 1,004 s each on 16 vCPUs (Intel Xeon)."]}